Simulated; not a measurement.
{"formula": "CuV4O11", "space_group": "Cm", "property": "band gap", "method": {"name": "HSE06, without phonons or spin–orbit coupling", "program": "dft", "known_error": "In our tests on nine magnetic oxides of copper, HSE06's gap was always wider than the measured one, by 1.4 eV on average."}, "notes": ["The least direct gap is taken within one spin.", "Coordinates of k are in the reciprocal axes of the conventional cell.", "The remaining notes are on the crystal's structure and ground state.", "r²SCAN can choose the wrong magnetic order, or give one to a crystal that really has none."], "caution": "The crystal's structure or ground state is in some doubt; see the notes after the results.", "structure": {"cell": {"a": 15.098, "b": 3.519, "c": 7.192, "beta": 105.97}, "sites": [["Cu", "2a", 0, 0, 0], ["V", "2a", 0.1112, 0, 0.667], ["V", "2a", 0.3372, 0, 0.6905], ["V", "2a", 0.6725, 0, 0.3565], ["V", "2a", 0.8771, 0, 0.3373], ["O", "2a", 0.0049, 0, 0.5219], ["O", "2a", 0.0957, 0, 0.8857], ["O", "2a", 0.1893, 0, 0.4346], ["O", "2a", 0.2622, 0, 0.8146], ["O", "2a", 0.3767, 0, 0.4111], ["O", "2a", 0.4421, 0, 0.8529], ["O", "2a", 0.5734, 0, 0.1948], ["O", "2a", 0.6391, 0, 0.6125], ["O", "2a", 0.7537, 0, 0.2233], ["O", "2a", 0.828, 0, 0.601], ["O", "2a", 0.9155, 0, 0.147]], "relaxed_in": "r²SCAN", "starting_structure": "a calculated one from the Materials Project"}, "values": {"band_gap_eV": 2.48, "gap_type": "indirect", "valence_top_at": "zone-boundary point k = (0.5, 0.5, −0.5)", "conduction_bottom_at": "zone-boundary point k = (1, 0, −0.5)", "least_direct_gap_eV": 2.78, "least_direct_gap_at": "zone-boundary point k = (1, 0, −0.5)", "sizes_of_the_largest_moments_within_atomic_spheres_μB": {"Cu": 0.76}}, "ground_state": {"method": "r²SCAN", "program": "dft", "energy_above_hull_meV_per_atom": 33, "band_gap_eV": 1.05, "magnetic_order": "ferromagnetic", "kind_of_order_is_decided_in_this_method": false}, "notes_on_the_results": {"notes": ["Both edges belong to the majority spin.", "The remaining notes are on the crystal's structure and ground state.", "The magnetic order is undecided, since the lowest states are too close to rank with confidence."]}, "run_times": {"this_property": ["HSE06 single point with band energies (16 atoms, 36 k-points, bands at 2 k-points, spin-polarised): 82 s on 16 vCPUs (AMD EPYC)."]}}